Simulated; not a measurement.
{"formula": "KSbF6", "space_group": "P4_2/mcm", "property": "Seebeck coefficient against doping and temperature", "of": {"carriers": "electrons"}, "method": {"name": "Boltzmann equation at a constant relaxation time, on r²SCAN's bands with spin–orbit coupling", "program": "The DFT code and BoltzTraP2 26.3.1", "known_error": "In our only tests with gaps over 1 eV in r²SCAN, on three oxides and TiCoSb, whose gaps reach 2.2 eV, it fell short of all 14 measured coefficients, typically by a third. Our checks add no k-points between the lines that a note describes, so a value can occasionally be off by several times what they show, above all where many bands cross near an edge, as in a supercell."}, "notes": ["Each mass is that of one parabolic band with as many electrons and the same conductivity or Seebeck coefficient.", "The values without an axis are for grains of all orientations side by side.", "While one sign of carrier conducts, the coefficient depends on how the relaxation time changes with energy, and not on its length. The second set of values has scattering in proportion to the density of states, which in doped crystals missed measurements by more, nearly always falling short, and sometimes had the wrong sign.", "The highest power factor is sought among the dopings of 10¹⁷ to 10²¹ per cm³ that give the coefficient the carriers' own sign, and leave the Fermi level within 0.5 eV of the gap.", "Doping only moves the Fermi level in the static crystal's bands, which is crude at 10²¹ per cm³. Phonon drag and polarons are left out, and whether the crystal can be so doped or so heated isn't calculated.", "The remaining notes are on the crystal's structure and ground state.", "The gap of a halide in r²SCAN is typically 25 to 35% too narrow, by our tests."], "structure": {"cell": {"a": 5.231, "c": 9.71}, "sites": [["K", "2b", 0, 0, 0.25], ["Sb", "2c", 0.5, 0.5, 0], ["F", "4i", 0.243, 0.243, 0], ["F", "8o", 0.3181, 0.3181, 0.3632]], "relaxed_in": "r²SCAN", "starting_structure": "a calculated one from the Materials Project"}, "values": {"net_doping_per_cm3": [1e+18, 1e+19, 1e+20, 1e+21], "seebeck_coefficient_microvolt_per_K": {"300 K": [-479, -284, -114, -27], "600 K": [-571, -374, -187, -55], "900 K": [-625, -427, -235, -79]}, "seebeck_coefficient_with_scattering_by_density_of_states_microvolt_per_K": {"300 K": [-432, -238, -78, -4], "600 K": [-519, -322, -138, -14], "900 K": [-569, -371, -180, -26]}, "seebeck_coefficient_by_axis_microvolt_per_K": {"a": {"300 K": [-479, -284, -114, -27], "600 K": [-570, -373, -186, -54], "900 K": [-624, -426, -234, -76]}, "c": {"300 K": [-479, -284, -115, null], "600 K": [-572, -375, -189, null], "900 K": [-628, -431, -239, null]}}, "conductivity_over_relaxation_time_1e18_per_ohm_m_s": {"300 K": [0.03, 0.3, 2.9, 23], "600 K": [0.028, 0.28, 2.8, 22], "900 K": [0.026, 0.26, 2.6, 20]}, "conductivity_over_relaxation_time_by_axis_1e18_per_ohm_m_s": {"a": {"300 K": [0.031, 0.31, 3.0, 22], "600 K": [0.029, 0.29, 2.8, 21], "900 K": [0.027, 0.27, 2.6, 20]}, "c": {"300 K": [0.029, 0.29, 2.8, null], "600 K": [0.028, 0.27, 2.7, null], "900 K": [0.026, 0.26, 2.5, null]}}, "fermi_level_above_the_conduction_band_bottom_eV": {"300 K": [-0.08, -0.02, 0.08, 0.35], "600 K": [-0.22, -0.09, 0.05, 0.34], "900 K": [-0.37, -0.19, 0.0, 0.31]}, "conductivity_mass_in_electron_masses": {"300 K": [0.93, 0.93, 0.97, 1.2], "600 K": [0.99, 0.99, 1.0, 1.3], "900 K": [1.1, 1.1, 1.1, 1.4]}, "seebeck_mass_in_electron_masses": {"300 K": [0.9, 0.9, 0.91, 0.91], "600 K": [0.91, 0.91, 0.92, 0.93], "900 K": [0.93, 0.93, 0.93, 0.91]}, "highest_power_factor_over_relaxation_time_1e10_W_per_m_K2_s": {"300 K": 3.8, "600 K": 10, "900 K": 17}, "doping_at_that_power_factor_per_cm3": {"300 K": 7e+19, "600 K": 2e+20, "900 K": 3e+20}, "seebeck_coefficient_at_that_power_factor_microvolt_per_K": {"300 K": -133, "600 K": -138, "900 K": -152}, "gap_of_these_bands_eV": 6.25}, "ground_state": {"method": "r²SCAN", "program": "dft", "energy_above_hull_meV_per_atom": 0, "magnetic_order": "none"}, "notes_on_the_results": {"notes": ["The bands have a gap of 6.25 eV, against a gap of 6.24 eV without spin–orbit coupling.", "Within 0.3 eV of their bottom, the conduction bands have minima at Γ (one valley).", "The sums count the calculated bands' states within 1.2 eV of the band edges, with BoltzTraP2's limit on the Fermi function's argument (fd._FD_XMAX) set to 60. For the second set, our script finds the mean squared velocity at each energy in bins of 0.005 meV, on up to eight randomly shifted k-meshes.", "BoltzTraP2 interpolated the bands from 133 k-points that symmetry leaves distinct, and misses further points near the edges by about 1 meV. The crystal's lattice planes lie up to 9.7 Å apart, so each k-point near a band edge was put on a line of 12 across the zone, at right angles to those planes. As a check, the sums were repeated with lines of half as many, and with a Fourier series that is smoother from one line to the next, each time with other random shifts. That changes the given tables of Seebeck coefficients and conductivities by 4% or less, with a coefficient's size taken as at least 86 μV/K and at most 500. Any that it changes by over 5%, or doesn't give, is null, as is an axis's coefficient wherever its conductivity is. So is any mass or power factor that rests on one, or itself changes by over 10%, or whose best doping isn't settled."]}, "run_times": {"this_property": ["r²SCAN+SOC single point with band energies, 2 runs (16 atoms, 36 k-points): 13 s (bands at 24 k-points) and 18 s (bands at 47 k-points) on 16 vCPUs (AMD EPYC).", "r²SCAN+SOC single point with band energies (16 atoms, 36 k-points, bands at 92 k-points): 58 s on 16 vCPUs (Intel Xeon).", "BoltzTraP2, band interpolation and Boltzmann transport, 3 runs (16 atoms, 24 bands): from 30 s (72 irreducible k-points) to 42 s (133 irreducible k-points) on 4 vCPUs (AMD EPYC), summing to 1.8 min.", "BoltzTraP2, band interpolation and search for valleys (16 atoms, 24 bands, 47 irreducible k-points): 3 s on 4 vCPUs (Intel Xeon).", "Together these used 31 vCPU-minutes."]}}